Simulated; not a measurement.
{"material": "amorphous Ta₆₂Zr₂₇Si₆Ba₅ oxide", "nominal_atomic_percent": {"Ba": 1.53, "O": 69.33, "Si": 1.84, "Ta": 19.02, "Zr": 8.28}, "how_its_cells_were_made": "The learned potential PET-MAD-S 1.6 cooled 6 melts of about 100 atoms (starting temperature 4100 to 4500 K) at 91 to 98 K/ps, with its pressure corrected to DFT's, to 45% of their starting temperature, and then to 300 K in a few ps. VASP, in r²SCAN+rVV10 without spin, then relaxed each glass's atoms and volume at 0 K. Springs kept the hot anions from pairing. So fast a quench leaves more disorder than a real glass has, and the composition may really crystallise or unmix.", "cell": "Number 1 of 6. One cell's values scatter about the glass's.", "atoms_in_the_cell": {"Ba": 2, "O": 67, "Si": 2, "Ta": 18, "Zr": 8}, "structure": {"method": "A learned potential's quench, last relaxed in r²SCAN+rVV10 by our DFT code.", "cubic_cell_side_angstrom": 10.98, "positions_angstrom": {"Ba": [[10.67, 6.16, 8.52], [6.41, 4.15, 10.61]], "O": [[7.96, 8.19, 5.66], [8.69, 2.91, 0.28], [8.58, 2.86, 4.41], [10.31, 10.52, 10.28], [5.92, 3.38, 4.76], [0.54, 5.2, 4.87], [2.38, 9.96, 0.72], [1.83, 10.91, 3.07], [6.03, 9.57, 0.79], [3.63, 4.38, 5.86], [6.55, 10.82, 5.08], [0.71, 7.69, 10.57], [6.36, 6.71, 0.03], [1.35, 7.37, 2.28], [7.91, 0.48, 0.95], [3.54, 10.86, 7.41], [1.85, 2.76, 4.12], [7.12, 3.72, 2.26], [2.39, 1.63, 9.5], [10.34, 0.6, 1.48], [10.11, 6.56, 3.11], [2.99, 7.65, 8.21], [10.92, 7.57, 6.19], [8.03, 1.25, 9.29], [6.58, 4.88, 7.05], [4.16, 0.19, 2.22], [6.41, 7.65, 8.38], [8.42, 1.05, 6.81], [4.4, 9.27, 5.61], [0.31, 0.55, 6.16], [6.18, 10.26, 7.6], [3.38, 7.07, 0.34], [9.0, 7.98, 0.56], [7.63, 5.64, 4.32], [3.88, 1.02, 4.72], [0.17, 2.52, 10.79], [6.21, 8.56, 3.57], [2.01, 1.98, 1.43], [10.79, 9.25, 1.68], [1.55, 4.58, 7.81], [9.41, 10.42, 4.98], [2.79, 6.97, 4.45], [10.71, 5.45, 0.5], [5.47, 1.87, 6.92], [9.14, 5.63, 6.34], [8.7, 9.86, 2.77], [5.49, 1.57, 0.03], [10.96, 1.32, 8.61], [2.39, 4.87, 2.13], [10.29, 1.32, 3.68], [4.51, 2.9, 2.67], [4.81, 6.37, 2.96], [3.56, 8.68, 2.78], [6.65, 1.41, 2.91], [1.73, 10.31, 9.4], [4.6, 8.97, 9.65], [2.22, 4.25, 10.48], [7.85, 9.59, 9.88], [10.58, 3.18, 6.02], [9.31, 3.93, 8.78], [1.29, 9.62, 7.19], [5.41, 6.97, 5.91], [0.49, 9.18, 4.37], [2.27, 2.24, 7.1], [9.35, 9.61, 7.63], [10.24, 3.72, 2.54], [4.43, 3.82, 8.47]], "Si": [[6.06, 2.96, 3.21], [2.96, 10.05, 2.21]], "Ta": [[9.14, 9.98, 0.58], [9.58, 2.39, 9.61], [5.22, 3.7, 6.52], [1.62, 0.51, 7.8], [6.32, 8.31, 10.25], [5.96, 0.42, 1.27], [7.6, 9.51, 4.35], [2.65, 3.45, 8.89], [4.84, 0.26, 6.1], [10.64, 7.21, 1.17], [10.65, 10.49, 3.2], [4.61, 7.71, 4.36], [9.68, 1.64, 5.54], [3.13, 6.58, 2.07], [10.7, 9.43, 6.28], [7.89, 10.72, 8.19], [2.99, 1.81, 3.07], [7.46, 6.29, 5.99]], "Zr": [[4.7, 8.42, 7.59], [0.78, 7.12, 4.32], [1.08, 0.61, 10.88], [0.9, 3.89, 1.15], [8.78, 2.26, 2.17], [1.66, 3.82, 5.87], [9.55, 4.71, 4.31], [2.52, 8.47, 9.99]]}}, "density": {"method": "The volume that VASP's r²SCAN+rVV10 gave after the learned potential's quench.", "known_error": "It was 4% from the measured density (root mean square) in 45 oxide glasses and dense films.", "g_per_cm3": 6.76}, "thermal_conductivity": {"method": "Calculated by the harmonic theory of Allen and Feldman, in r²SCAN+rVV10 without spin, by our plane-wave PAW DFT code. That relaxed the cell's atoms again at its volume, to 0.003 eV/Å, and found its force constants by perturbation theory, at 500 eV and Γ. They were interpolated to 4×4×4 wavevectors, with the long-ranged forces of the Born charges. A mode's diffusivity sums its couplings to the others by the heat flux, and we gave that sum's delta function a Gaussian's standard deviation of 1.1 meV, which is four spacings of the lower half of the modes. The modes have Bose–Einstein statistics, and the structure is frozen at every temperature. Anharmonicity, the long free paths of sound waves, any electrons' heat and a film's interfaces are left out.", "known_error": "It usually reads low, and it failed its check on films. For about 55 bulk oxide glasses at room temperature, it gave a median 0.8 of the measured value, and 0.65 to 1.1 for eight in ten. About a quarter of those were measured as diffusivities, which we multiplied by our own heat capacities. For 19 oxide and nitride films the median was 0.8 too, but that range was 0.5 to 1.6, and it predicted the changes between one laboratory's films no better than assuming none. In–Zn and In–Ga–Zn oxides read 0.45 to 0.75, and no oxide of Hf or Zr could be checked. Other temperatures are nearly unchecked, and the cold values can be much lower still, as Si₃N₄'s was at 100 K.", "at_300_k_w_per_m_k": 0.645, "along_x_y_and_z_at_300_k_w_per_m_k": [0.641, 0.621, 0.671], "by_temperature_w_per_m_k": {"100 K": 0.331, "150 K": 0.449, "200 K": 0.535, "250 K": 0.598, "300 K": 0.645, "400 K": 0.705, "500 K": 0.74, "600 K": 0.761}}, "dielectric_response": {"method": "Perturbation theory in r²SCAN+rVV10 by our DFT code, on a shifted 2×2×2 mesh, with the ions' part from the harmonic modes at Γ. One soft mode can dominate that part in a cell.", "known_error": "These weren't themselves checked against measurements. In 356 oxide cells both constants were a median 2% above those of a method in VASP, whose static constant erred by about 25% against measured oxides. That one was 1.6 to 1.8 times too high for five of nine films with much La or Zr, and only 0.4 to 0.6 of the four highest measured constants, those of Nb₂O₅, SrTa₂O₆, LaLuO₃ and a bismuth borate.", "electronic_dielectric_constant": 4.12, "static_dielectric_constant": 19.0, "mean_born_charges_e": {"Ba": 3.06, "O": -2.35, "Si": 3.6, "Ta": 5.66, "Zr": 5.32}}, "run_times": ["r²SCAN+rVV10 relaxation, perturbation theory with a field and Allen–Feldman sums in our DFT code (97 atoms): 531 s on 16 vCPUs (AMD EPYC)."]}